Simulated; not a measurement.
{"formula": "CePt", "space_group": "Cmcm", "property": "a calculation that gave no result", "of": "relaxed structure and ground state", "method": {"name": "OFR2", "program": "VASP 6.6.1", "in_general": "The crystal is relaxed with density functional theory in VASP, a plane-wave PAW code, using OFR2, a meta-GGA functional that takes the density's Laplacian in place of the orbitals' kinetic energy, with spin. DFT starts from a learned potential's guess (PET-MAD or PET-OMat) where that lies near the starting structure, and from the starting structure too where the guess goes far. A few collinear magnetic orders are tried wherever a moment survives, and the relaxation keeps the starting symmetry unless such an order lowers it. All this is at 0 K, for perfectly ordered crystals, without zero-point energy, spin–orbit coupling, a Hubbard U or long-range dispersion forces. VASP gives the energies, forces and stresses, and our own optimiser moves the atoms and the cell, with the stress corrected for the finite cutoff. In our tests 14 of 17 magnets with up to four atoms gave a result, for 4 to 38 core-hours each, and most larger ones hadn't after three hours on 16 CPUs. Its stress missed its energy's slope by enough to move the volumes of elemental H, Mn and Fe by 4 to 5%, and its forces on Zr were noisy by up to 0.08 eV/Å. Two elements that it doesn't take here converged in it to energies that seem too low by over 0.1 eV per atom, and a compound could do the same."}, "notes": ["Its times may leave out other runs that it had begun."], "structure": {"relaxed_in": null, "starting_structure": "a measured one from the Crystallography Open Database", "before_relaxation": {"space_group": "Cmcm", "cell": {"a": 3.884, "b": 10.845, "c": 4.516}, "sites": [["Ce", "4c", 0, 0.1362, 0.25], ["Pt", "4c", 0, 0.414, 0.25]]}}, "notes_on_the_results": {"notes": ["The electrons did not reach self-consistency."]}, "run_times": {"this_calculation": ["VASP, OFR2 single point (4 atoms, 75 k-points, spin-polarised, light settings): 2.1 min on 4 vCPUs (Intel Xeon).", "The learned potential PET-OMat, finite-difference Hessian to precondition DFT's relaxation (4 atoms): 12 s on 4 vCPUs (AMD EPYC).", "VASP, OFR2 relaxation, with its SCF unconverged, 2 runs (4 atoms, 200 k-points, spin-polarised): 39 to 51 min each on 16 vCPUs.", "VASP, check of an input that wasn't run, unfinished: 1 s on 16 vCPUs (AMD EPYC).", "Together these used 24 vCPU-hours."]}}